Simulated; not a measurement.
{"formula": "La3ONS2", "space_group": "C2/m", "property": "point defect", "of": {"defect": "La vacancy", "site": ["La", "4i", 0.2014, 0, 0.6706]}, "method": {"name": "DD-RSH-CAM supercell at one k-point, with the atoms held where r²SCAN left them after a search in PBEsol, and corrected for its size", "program": "VASP 6.6.1, with our DFT code for the band gap and the permittivities, and pydefect 0.10.1 for the correction"}, "notes": ["At a charge of −1 or above, the vacancy's holes can bond the anions around it in many ways. So further starting structures brought those anions together, or moved one towards the empty site. The most promising new structures, if any, were also relaxed in r²SCAN, and count where it finds them clearly lower. A still lower one isn't ruled out. Much of the conduction-band bottom lies on La, whose 4f levels r²SCAN misplaces, so the defect's levels are less sure than usual.", "Only the nearest neighbours are listed, so longer bonds may be left out.", "The remaining notes are on the crystal's structure and ground state.", "The gap in r²SCAN is typically 20 to 30% too narrow, by our tests."], "caution": "Some of these results are doubtful; see the notes after them.", "structure": {"cell": {"a": 15.88, "b": 4.091, "c": 10.07, "beta": 97.78}, "sites": [["La", "4i", 0.0447, 0, 0.2696], ["La", "4i", 0.2014, 0, 0.6706], ["La", "4i", 0.3854, 0, 0.0481], ["O", "4i", 0.4663, 0, 0.8565], ["N", "4i", 0.1013, 0, 0.8105], ["S", "4i", 0.2108, 0, 0.1552], ["S", "4i", 0.369, 0, 0.5235]], "relaxed_in": "r²SCAN", "starting_structure": "a calculated one, made by putting other elements into a structure from the Materials Project or the Crystallography Open Database and relaxing it with the learned potential PET-OMat"}, "values": {"host_band_gap_eV": 3.42, "stable_charges": null, "transition_levels": [{"charges": "+3/+2", "above_valence_band_eV": 0.81, "below_conduction_band_eV": 2.6}, {"charges": "+2/+1", "above_valence_band_eV": 1.26, "below_conduction_band_eV": 2.15}, {"charges": "+1/0", "above_valence_band_eV": 1.46, "below_conduction_band_eV": 1.96}, {"charges": "0/-2", "above_valence_band_eV": null, "below_conduction_band_eV": null}, {"charges": "-2/-3", "above_valence_band_eV": 1.94, "below_conduction_band_eV": 1.48}]}, "ground_state": {"method": "r²SCAN", "program": "our DFT code", "energy_above_hull_meV_per_atom": 4, "magnetic_order": "none"}, "notes_on_the_results": {"notes": ["Charges from +3 to −3 were calculated, in a supercell of 56 atoms whose images lie 10.0 Å apart. There, at one mean-value k-point, away from Γ, VASP relaxed 33 defect structures with PBEsol, and then, with r²SCAN, the best at each charge that the defect held. A relaxation stops, often at its first step in the second functional, once it is predicted to gain under 4 meV more in the first or 8 meV in the second, and that gain is counted. One that runs out of steps may have up to 50 meV left. The size correction (after Kumagai and Oba) uses a static permittivity of 15.0 to 19.7 by axis. Of three sites it is on the one that is lowest at a charge of −3, by 0.55 and 1.31 eV in PBEsol. Its other charges were started only there, and on another site its levels may differ.", "VASP then ran DD-RSH-CAM on seven of the defect's structures and on the perfect cell, with the atoms held. Those are the states that were stable in r²SCAN or might become so, and the hybrid hasn't tested any other charge. The valence-band top is the perfect cell's highest level, moved by r²SCAN's step from its k-point to the true top, and the gap of 3.4 eV is DD-RSH-CAM's by our DFT code. DD-RSH-CAM's share of exact exchange falls from 100% at short range to 18% at long range, which is the inverse of the crystal's electronic permittivity, and is half way between at 0.4 Å.", "The study in r²SCAN has these doubts. The closed shell at a charge of −1 came out unstable beside a stable open one, from whose structure it wasn't started. So a lower form or spin of it may have been missed, and its energy and levels aren't settled. That charge may be the lowest in mid-gap, so the energy there isn't settled. The hybrid ran only on its structures, so a level beside a charge of −1 isn't settled here either.", "As the Fermi level rises through the gap, the defect's charge seems to go from +3 to +2, then +1, then 0, then −2, then −3. (+3/+2) lies 0.81 eV above the valence-band top and 2.60 eV below the conduction-band bottom. (+2/+1) lies 1.26 eV above the valence-band top and 2.15 eV below the conduction-band bottom. (+1/0) lies 1.46 eV above the valence-band top and 1.96 eV below the conduction-band bottom. (0/−2) isn't settled, and came out 1.85 eV above the valence-band top and 1.56 eV below the conduction-band bottom. It takes more than one electron at once (negative U), and there the charge −1 lies 0.14 eV higher. (−2/−3) lies 1.94 eV above the valence-band top and 1.48 eV below the conduction-band bottom.", "Counting from the valence-band top, the study from r²SCAN's energies, in HSE06's gap of 2.9 eV, has (+3/+2) at 0.58 eV; (+2/+1) at 0.89 eV; (+1/0) at 1.12 eV; (0/−3) at 1.44 eV. That puts (+3/+2) 2.35 eV, (+2/+1) 2.04 eV, (+1/0) 1.80 eV and (0/−3) 1.49 eV below HSE06's conduction-band bottom. Not all of that study's levels are settled.", "At a charge of −3, its nearest N (at first 2.26 Å away) moves about 0.5 Å outwards. At a charge of −2, with one unpaired electron and 80% of the atoms' spin on one N, its nearest N (at first 2.26 Å away) moves about 0.25 Å outwards. At a charge of 0, with one unpaired electron and 87% of the atoms' spin on one N and one S, one S atom nearby moves 2.2 Å, and then has 1 N at 1.63 Å. At a charge of +1, one S atom nearby moves 2.5 Å, into the empty site, and then has 1 N at 1.62 Å and 1 S at 2.24 Å. At a charge of +2, with one unpaired electron and 89% of the atoms' spin on one N and one S, one S atom nearby moves 2.6 Å, into the empty site, and then has 1 N at 1.55 Å and 1 S at 2.17 Å.", "At a charge of +3, DD-RSH-CAM leaves a force of 1.4 eV/Å, net of any in the perfect cell, on an atom, so that state might gain up to some tenths of an eV by relaxing.", "The charge +1 is stable by only 0.10 eV, which is within this method's error, so it may not be stable at all. In our tests on nine oxides of Zn, Cd or main-group metals, DD-RSH-CAM's gap was always wider than the measured one, by 0.7 eV on average. So this gap may be too wide, and levels may lie nearer one edge or both than is given."], "on_the_method": {"known_error": "This sort of defect wasn't checked systematically, but donors' levels deeper than 0.1 eV were 0.4 eV from measured ones on average, and anion vacancies' 0.2 eV."}}, "run_times": {"this_property": ["Our DFT code, r²SCAN DFPT permittivity and Born charges with their ground state (14 atoms, 60 k-points, further k-points of its own for the field's response): 32 s on 16 vCPUs (AMD EPYC).", "Our DFT code, RPA@r²SCAN dielectric matrix at one q-point with its ground state (14 atoms, 3 k-points, 1,352 empty bands, 150 eV screening cutoff): 25 s on 16 vCPUs (Intel Xeon).", "Our DFT code, DD-RSH-CAM single point (14 atoms, 36 k-points): 2.2 min on 16 vCPUs (Intel Xeon).", "Our DFT code, DD-RSH-CAM's screened stand-in single point with band energies (14 atoms, 36 k-points, bands at 3 k-points): 3.1 min on 16 vCPUs (Intel Xeon).", "Our DFT code, r²SCAN single point (14 atoms, 36 k-points): 15 s on 4 vCPUs (Intel Xeon).", "Our DFT code, HSE06 single point with band energies (14 atoms, 36 k-points, bands at 3 k-points): 3.4 min on 16 vCPUs (Intel Xeon).", "Our DFT code, r²SCAN single point with band energies (14 atoms, 60 k-points, bands at 4 k-points): 25 s on 4 vCPUs (Intel Xeon).", "Our DFT code, r²SCAN DFPT Γ-point phonons, permittivity and Born charges with their ground state (14 atoms, 60 k-points, further k-points of its own for the field's response): 52 s on 16 vCPUs (AMD EPYC).", "pydefect, finite-size charge corrections, 44 runs: 2 to 3 s each on 4 vCPUs, summing to 1.7 min.", "Its runs, timed or not, include those on the perfect crystal, and the semilocal search for the defect's structures."]}}